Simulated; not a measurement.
{"formula": "Mg6Pt5Ag", "space_group": "P2/m", "property": "optical response and colour of a metal", "method": {"name": "r²SCAN", "program": "dft", "known_error": "In our tests on 21 metals, its reflectance near 633 nm missed the measured one by 4 percentage points in the median, but by 19 to 28 in copper, TiN and AuAl₂, and in an earlier test by 38 in VN."}, "notes": ["The spectrum is that of independent particles, without local fields or spin–orbit coupling. The free electrons' damping isn't calculated, but taken as 0.1 eV. The transitions between bands are smeared by 0.1 eV, and their lifetimes, which would smooth peaks and dips, are left out.", "A reflectance is a flat surface's at normal incidence, and the colour is that of its mirror reflection in daylight. They and ε are means over polarisations. The film is free-standing and has that mean ε, and the sunlight is AM1.5G. The sphere is far smaller than the wavelength, and a value for a range is a mean over photon energy.", "The lowest plasmon is taken as the first energy at which ε₁ rises through zero with an ε₂ under 2, or under 5 if that zero is sharp. The strongest peak of energy loss can lie far higher. Over 8 eV ε₁ often grazes zero, so the plasmon can be many eV wide, and another zero could have counted. Its energy hasn't been tested against measurement."], "values": {"unscreened_plasma_energy_of_free_electrons_eV": 6.07, "least_unscreened_plasma_energy_over_polarisations_eV": 5.26, "polarisation_of_plasmon_and_onset": "in the direction in which the crystal conducts best", "lowest_plasmon_eV": 15.65, "interband_onset_eV": null, "reflectance_percent": {"450 nm": 62, "550 nm": 62, "633 nm": 67, "650 nm": 67}, "permittivity_at_633_nm": {"ε1": -11, "ε2": 16}, "interband_ε2": {"0.5 eV": 86, "0.75 eV": 40, "1 eV": 26, "1.25 eV": 20, "1.5 eV": 20, "2 eV": 15, "3 eV": 8.7, "5 eV": 4.5}, "plasmonic_quality_−ε1/ε2_at_633_nm": 0.68, "colour_CIELAB": {"L*": 84, "a*": 2, "b*": 1, "C*": 2}, "sunlight_absorbed_by_an_opaque_piece_percent": 29, "daylight_through_a_10_nm_film_percent": 27, "width_of_hyperbolic_range_eV": 0.0, "absorption_of_a_small_sphere_in_water_um2_per_um3": {"400 to 700 nm": 19, "700 to 1350 nm": 4.2}, "mean_interband_ε2_from_800_to_2500_nm": 33}, "structure": {"cell": {"a": 4.627, "b": 5.975, "c": 6.958, "beta": 99.61}, "sites": [["Mg", "2i", 0, 0.243, 0], ["Mg", "4o", 0.3211, 0.2465, 0.6571], ["Pt", "1d", 0.5, 0, 0], ["Pt", "2m", 0.1736, 0, 0.3278], ["Pt", "2n", 0.1698, 0.5, 0.3259], ["Ag", "1e", 0.5, 0.5, 0]], "relaxed_in": "r²SCAN", "starting_structure": "a calculated one from the Alexandria database"}, "ground_state": {"method": "r²SCAN", "program": "dft", "energy_above_hull_meV_per_atom": 7, "magnetic_order": "none"}, "notes_on_the_results": {"notes": ["The free electrons' plasma energy is 6.07 eV (6.9 at 35° from a, 5.9 at 26° from c and 5.3 along b). The plasmon is given for light polarised in the direction in which the crystal conducts best. That polarisation's ε₁ first rises through zero at 7.12 eV, but with an ε₂ of 3.0 that is too damped to count as a plasmon. With such a loss a zero counts only if its width is under a fifth of its energy, and this one's width is more than that energy. The lowest zero that is sharp, or has little loss, is the plasmon at 15.65 eV.", "For light polarised in the direction in which the crystal conducts best, the ε₂ of the transitions between bands is already over 1 at 0.3 eV, the lowest energy that is looked at, so no onset is given. A clear window, in which it stays under 1 just above the plasmon, is looked for only where the plasmon lies under 5 eV.", "At 633 nm, by axis, ε is −15 + 12i at 41° from a, −9.3 + 17i at 32° from c and −8.0 + 18i along b. Depending on the polarisation, the reflectance runs from 62 to 74%, a contrast of 12 points.", "The absorption of a small sphere of it in water has no strong, clear peak between 0.5 and 5 eV, but rises to 99 μm² per μm³ by 5 eV. The sphere's plasmon needs ε₁ near −3.5 and a small ε₂.", "From 7.12 eV to 7.45 eV, ε₁ is negative for one polarisation and positive for another. But to count as hyperbolic it has to be larger in size than ε₂ in both, and no such range is 0.05 eV wide. Within that stretch it comes nearest at 7.33 eV, where ε is −0.14 + 2.7i along b and 0.16 + 2.9i at 45° from a."]}, "run_times": {"this_property": ["r²SCAN single point with independent-particle optics (12 atoms, 320 k-points, 160-point k-mesh for the optics, 169 bands, k·p interpolation between the k-points): 64 s on 16 vCPUs (AMD EPYC)."]}}